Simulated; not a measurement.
{"formula": "Zr2Ni", "space_group": "I4/mcm", "property": "the elastic constants, and the bulk, shear and Young's moduli", "method": {"name": "small strains, starting from the crystal as relaxed in optB88-vdW", "program": "VASP 6.6.1", "run_in": "optB88-vdW", "as_run": ["VASP strained the relaxed crystal, in optB88-vdW."], "in_general": "The cell is strained slightly along each independent direction, its atoms are relaxed, and the elastic constants are read from the stresses, in the ground state's own method and magnetic order. The moduli are Hill's means for a dense polycrystal at 0 K. They say how a perfect crystal gives at first, and nothing of when it yields or breaks. Our DFT code, VASP or ABINIT gives the forces and stresses, and our own scripts fit the constants to them. Outside our DFT code they also relax the atoms, and they correct VASP's stress for its cutoff."}, "notes": ["VASP strained the relaxed crystal, in optB88-vdW."], "caution": "Some of these results are doubtful; see the notes after them.", "structure": {"cell": {"a": 6.482, "c": 5.214}, "sites": [["Zr", "8h", 0.1624, 0.6624, 0], ["Ni", "4a", 0, 0, 0.25]], "relaxed_in": "optB88-vdW", "starting_structure": "a measured one from the Crystallography Open Database"}, "values": {"bulk_modulus_in_GPa": 123, "shear_modulus_in_GPa": 19, "Young's_modulus_in_GPa": 55}, "notes_on_the_results": {"notes": ["Elastic constants in GPa (atoms relaxed under strains of about 2%, x along a and y in the plane of a and b): C₁₁ = 166, C₁₂ = 126, C₁₃ = 93.3, C₃₃ = 160, C₄₄ = 23.8, C₆₆ = 6.4.", "A polycrystal, by Hill's mean: bulk modulus 123 GPa, shear modulus 19.2 GPa, Young's modulus 54.9 GPa, Poisson's ratio 0.43. The crystal is so anisotropic that the mean is only a rough guide, since Reuss's and Voigt's bounds put the shear modulus between 15.8 and 22.7 GPa."]}, "run_times": {"this_calculation": ["The learned potential PET-OMat, finite-difference Hessian to precondition DFT's relaxation, 4 runs (6 atoms): 9 to 10 s each on 4 vCPUs (AMD EPYC), summing to 39 s.", "VASP, optB88-vdW relaxation in a fixed cell for the elastic constants, 4 runs (6 atoms, 13×13×13 k-mesh, 3 steps): 12 to 28 min each on 16 vCPUs (Intel Xeon), summing to 79 min.", "Together these used 21 vCPU-hours."]}}